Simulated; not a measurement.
{"formula": "CaAl12O19", "space_group": "P6_3mc", "property": "surface energy and band edges", "of": {"face": "(1 0 -1 3)", "terminations": ["AlO2 (out of CaAlO4), with Al at 0.40 Å, 2 O at 0.50 Å, Al at 0.86 Å, Al2O2 at 1.11 Å, Al at 1.38 Å, 4 O (out of 7 O) at 1.52 Å, Al3O (out of Al5O2) at 1.76 Å and 5 O at 1.94 Å beneath it as cut", "Al2O (out of Al5O2), with 3 O (out of 7 O) at 0.17 Å, 2 Al at 1.01 Å, O at 1.53 Å, CaO2 (out of CaAlO4) at 1.75 Å and Al3O4 at 2.00 Å beneath it as cut"]}, "method": {"name": "r²SCAN on a slab", "program": "dft"}, "notes": ["The cut isn't flat, but goes round some atoms.", "The slab's two sides differ, so its energy and stress are their means, and any pair of numbers is in the order of the terminations.", "The slab is bare and stoichiometric. A learned potential (PET-OMat) chose its cut.", "The remaining notes are on the crystal's structure and ground state.", "The gap in r²SCAN is typically 20 to 30% too narrow, by our tests."], "caution": "Some of these results are doubtful; see the notes after them.", "values": {"mean_surface_energy_J_per_m2": null, "ionisation_energy_eV": null, "electron_affinity_eV": null}, "structure": {"cell": {"a": 5.557, "c": 21.905}, "sites": [["Ca", "2b", "1/3", "2/3", 0.0007], ["Al", "2a", 0, 0, 0.0143], ["Al", "2a", 0, 0, 0.2553], ["Al", "2b", "1/3", "2/3", 0.2832], ["Al", "2b", "1/3", "2/3", 0.4466], ["Al", "2b", "1/3", "2/3", 0.5644], ["Al", "2b", "1/3", "2/3", 0.7271], ["Al", "6c", 0.1677, 0.8323, 0.8645], ["Al", "6c", 0.1693, 0.8307, 0.1463], ["O", "2a", 0, 0, 0.1048], ["O", "2a", 0, 0, 0.4027], ["O", "2b", "1/3", "2/3", 0.2005], ["O", "2b", "1/3", "2/3", 0.8097], ["O", "6c", 0.1547, 0.8453, 0.7026], ["O", "6c", 0.1556, 0.8444, 0.3067], ["O", "6c", 0.1811, 0.8189, 0.5059], ["O", "6c", 0.4965, 0.5035, 0.9047], ["O", "6c", 0.497, 0.503, 0.1064]], "relaxed_in": "r²SCAN", "starting_structure": "a calculated one from the Alexandria database", "slab": {"atoms": 320, "thickness_A": 20.1, "surface_cell": {"a": 5.56, "b": 26.38, "gamma": 84.0}}}, "ground_state": {"method": "r²SCAN", "program": "dft", "energy_above_hull_meV_per_atom": 2, "magnetic_order": "none"}, "notes_on_the_results": {"notes": ["As cut, the slab has an electric field inside, from a polar cut or from charge that passes between its sides, and it wasn't relaxed. Another termination of this face needn't have one. Such a field tilts a slab's levels, and makes its energy depend on its thickness. So its figures are unreliable, and none is given as a value.", "The cut breaks 15.8 Al–O (1.75 to 2.01 Å) and 6.2 Ca–O (2.62 to 2.80 Å) bonds per nm², besides 1.4 Al–O (2.44 Å) contacts, for the two new faces together."], "on_the_method": {"known_error": "None applies, since it gives no value."}}, "run_times": {"this_property": ["The learned potential PET-OMat, first guess at the structure, which DFT may not use (64 atoms): 11 s on 4 vCPUs (Intel Xeon).", "The learned potential PET-OMat, screening and relaxations of candidate slabs, 8 runs: from 10 s (at most 128 atoms) to 15 min (at most 200 atoms, 4 faces) on 16 vCPUs, summing to 49 min.", "r²SCAN single point, 14 runs: from 18 s (64 atoms, 300 k-points) to 13 min (320 atoms, 30 k-points, cell with vacuum) on 16 vCPUs, summing to 52 min.", "r²SCAN single point, 4 runs (64 atoms): from 57 s (20 k-points) to 2.0 min (24 k-points) on 4 vCPUs (Intel Xeon), summing to 5.2 min.", "r²SCAN single point, 2 runs (320 atoms, 30 k-points, cell with vacuum): 21 to 30 min each on 32 vCPUs (Intel Xeon).", "r²SCAN relaxation in a fixed cell, 2 runs (3 k-points, cell with vacuum, 8 steps): 98 s (320 atoms) and 2.2 min (192 atoms) on 16 vCPUs.", "r²SCAN single point with band energies (320 atoms, 4 k-points, bands at 14 k-points, cell with vacuum): 12 min on 16 vCPUs (Intel Xeon).", "r²SCAN single point with band energies (64 atoms, 16 k-points, bands at 1 k-point): 39 s on 4 vCPUs (Intel Xeon).", "HSE06 single point, 2 runs: 55 s (64 atoms, 16 k-points) and 3.6 min (192 atoms, 3 k-points, cell with vacuum) on 16 vCPUs.", "Together these used 60 vCPU-hours.", "These runs were for 6 cuts of its faces together."]}}